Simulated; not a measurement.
{"formula": "K2SBr6", "space_group": "Fm-3m", "property": "Bader charges", "method": {"name": "r²SCAN+rVV10, with Bader's analysis of the density", "program": "our DFT code", "known_error": "In our tests on over 100 crystals, our DFT code's and VASP's mean charges of an element differed by 0.01 e in the median, and by about 0.3 e at most, in perchlorates, where our DFT code's match a calculation with all the electrons."}, "notes": ["A Bader charge is not an oxidation state: in a salt it's usually smaller, and in an alloy it also counts how the atoms share the space.", "Our own script averages the atoms' charges, and gives any maximum of the density on a bond between two like atoms of a non-metal or metalloid to those atoms.", "The remaining notes are on the crystal's structure and ground state.", "The gap of a halide in r²SCAN+rVV10 is typically 25 to 35% too narrow, by our tests."], "structure": {"cell": {"a": 10.194}, "sites": [["K", "8c", 0.25, 0.25, 0.25], ["S", "4a", 0, 0, 0], ["Br", "24e", 0.2445, 0, 0]], "relaxed_in": "r²SCAN+rVV10", "starting_structure": "a calculated one from the Alexandria database"}, "values": {"mean_charges_e": {"K": 0.88, "S": 0.51, "Br": -0.38}, "mean_basin_volumes_Å3": {"K": 22.2, "S": 13.7, "Br": 34.4}}, "ground_state": {"method": "r²SCAN+rVV10", "program": "our DFT code", "energy_above_hull_meV_per_atom": 22, "magnetic_order": "none"}, "run_times": {"this_property": ["Our DFT code, r²SCAN+rVV10 single point with Bader charges (9 atoms, 5×5×5 k-mesh): 17 s on 4 vCPUs (Intel Xeon)."]}}